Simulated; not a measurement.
{"formula": "Sr8Ni3N8", "space_group": "C2/m", "property": "relaxed structure and formation energy", "method": {"name": "r²SCAN", "program": "dft", "known_error": "On compounds other than oxides and halides in our tests, it missed measured formation enthalpies by 0.06 eV per atom and volumes by 1.6% on average. Its competing phases and elements may have used any of our builds. Put on one zero, their energies agreed within 0.13 meV per atom in nine of ten, but about one magnetic run in fifty ended in another state."}, "notes": ["A learned potential took the relaxation's first steps, and DFT finished it. No distortion of lower symmetry was looked for, except any that an order of spins or orbitals brings, so the crystal may be unstable against one.", "The hull is built from a list of measured and predicted phases of these elements, in the same method. Most of those were relaxed by a learned potential and then loosely by DFT, which in a few left the potential's cell as it was.", "In our tests the cohesive energies of 22 transition metals missed by 0.4 eV per atom on average, and a compound carries its elements' errors in proportion.", "A label such as Sr1 counts that element's sites, in the structure's order.", "Our list of phases has no other structure of this formula, so none was compared.", "The relaxed crystal is itself among the listed phases, one from the Materials Project.", "Its gap is called direct or indirect in the zone of the magnetic cell, which is twice as large as the crystal's primitive cell and folds its bands.", "r²SCAN can choose the wrong magnetic order, or give one to a crystal that really has none."], "caution": "Some of these results are doubtful; see the notes after them.", "values": {"formation_energy_eV_per_atom": -0.625, "energy_above_hull_meV_per_atom": 92, "cohesive_energy_eV_per_atom": 4.13, "band_gap_eV": 0.32, "gap_is_direct": false, "least_direct_gap_eV": 0.41, "density_g_per_cm3": 4.64, "volume_Å3_per_atom": 18.64, "magnetic_order": "antiferromagnetic", "kind_of_order_is_decided_in_this_method": true, "net_moment_μB_per_formula_unit": 0.0, "dimensions_of_bonding": 3, "is_polar": false, "nearest_neighbours_Å": {"Ni–N": 1.74, "Sr–N": 2.54}, "neighbours": {"Sr1": "5 N (4 at 2.55 to 2.69 and 1 at 3.12 Å) [SrN₅ square pyramid]", "Sr2, Sr3 and Sr4": "5 N at 2.54 to 2.77 Å [distorted SrN₅ square pyramid]", "Ni1": "2 N at 1.74 Å (180° apart)", "Ni2": "3 N (1 at 1.77, 1 at 1.83 and 1 at 1.92 Å) [NiN₃ trigonal plane]", "N1": "1 Ni at 1.74 Å and 5 Sr (1 at 2.55, 3 at 2.66 and 1 at 3.12 Å)", "N2, N3 and N4": "1 Ni at 1.77 to 1.92 Å and 5 Sr at 2.54 to 2.77 Å"}, "shortest_distances_of_other_pairs_Å": {"Sr–Ni": 2.99, "Sr–Sr": 3.56}, "lowest_mixture_of_other_formulas": [{"formula": "Sr2NiN2", "space_group": "I4/mmm", "share_of_atoms": 0.789, "formation_energy_eV_per_atom": -0.727}, {"formula": "SrN", "space_group": "C2/m", "share_of_atoms": 0.21, "formation_energy_eV_per_atom": -0.679, "structure_is_from": "the Materials Project"}], "energy_above_that_mixture_meV_per_atom": 92}, "structure": {"cell": {"a": 18.571, "b": 5.285, "c": 7.489, "beta": 105.54}, "sites": [["Sr", "4i", 0.097, 0, 0.4602], ["Sr", "4i", 0.17, 0, 0.9801], ["Sr", "4i", 0.3012, 0, 0.6792], ["Sr", "4i", 0.4699, 0, 0.2462], ["Ni", "2a", 0, 0, 0], ["Ni", "4i", 0.3115, 0, 0.2868], ["N", "4i", 0.0262, 0, 0.7938], ["N", "4i", 0.22, 0, 0.3345], ["N", "4i", 0.3234, 0, 0.0601], ["N", "4i", 0.3981, 0, 0.4956]], "relaxed_in": "r²SCAN", "before_relaxation": {"source": "a calculated one from the Materials Project", "space_group": "C2/m", "cell": {"a": 18.443, "b": 5.323, "c": 7.456, "beta": 105.2}, "sites": [["Sr", "4i", 0.0972, 0, 0.4605], ["Sr", "4i", 0.1696, 0, 0.9799], ["Sr", "4i", 0.2988, 0, 0.6853], ["Sr", "4i", 0.4696, 0, 0.2397], ["Ni", "2a", 0, 0, 0], ["Ni", "4i", 0.3132, 0, 0.2936], ["N", "4i", 0.0259, 0, 0.7877], ["N", "4i", 0.22, 0, 0.3349], ["N", "4i", 0.3232, 0, 0.0604], ["N", "4i", 0.3967, 0, 0.4956]]}}, "notes_on_the_results": {"notes": ["Through its 5 N, Sr1 shares edges with 7 Sr, and corners with 6 Sr (Sr–N–Sr 81 to 166°) and 5 Ni. Through their 5 N, Sr2 and Sr3 each share edges with 6 Sr and 1 Ni, and corners with 8 Sr (Sr–N–Sr 81 to 167°) and 3 Ni. Through its 5 N, Sr4 shares edges with 7 Sr and 1 Ni, and corners with 6 Sr (Sr–N–Sr 105 to 167°) and 3 Ni. Through its 2 N, Ni1 shares corners with 10 Sr. Through its 3 N, Ni2 shares edges with 3 Sr, and corners with 9 Sr.", "The formation energy is relative to fcc Sr (ferromagnetic in r²SCAN, unlike the real metal; the moments lower that metal by about 8 meV per Sr atom), ferromagnetic fcc Ni and N₂ molecules.", "Against the structure on which the magnetic orders were first compared, the lowest one's relaxation shifts atoms by up to 0.04 Å.", "Without a U, the gap in r²SCAN of a compound with moments on an open d shell can be several times too narrow."]}, "run_times": {"relaxation_and_ground_state": ["The learned potential PET-OMat, first guess at the structure, which DFT may not use (19 atoms): 8 s on 4 vCPUs (Intel Xeon).", "r²SCAN single point (19 atoms, 36 k-points, spin-polarised): 21 s on 4 vCPUs (AMD EPYC).", "r²SCAN single point, 23 runs: from 6 s (19 atoms, 120 k-points, light settings) to 48 s (76 atoms, 30 k-points, spin-polarised, light settings) on 16 vCPUs, summing to 8.8 min.", "r²SCAN relaxation, 2 runs (spin-polarised, 7 steps): 59 s (19 atoms, 135 k-points) and 78 s (38 atoms, 36 k-points) on 16 vCPUs (Intel Xeon).", "r²SCAN single point with band energies, 3 runs (38 atoms, 60 k-points, spin-polarised): from 52 s (bands at 15 k-points) to 5.8 min (bands at 146 k-points) on 16 vCPUs, summing to 8.0 min.", "Together these used 5.1 vCPU-hours."]}}